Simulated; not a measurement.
{"series": "one dangling bond's passivants (at H183, a dangling bond on Si, backed by three C) in a stack of nitrided SiO₂ on the polar faces of 4H-SiC, by the passivant", "what_changes": "the passivant", "about": "These values are gathered from the members' own records, and the series may have further members that aren't given here. A pair of members is compared in the methods that have both. The methods disagree on it if two put it in opposite orders, each by more than any stated margin, and it's otherwise too close to tell if one is within that margin. Signs are counted likewise. A percentage is null where the mean size is within the margin. Agreement between methods doesn't show that they're right.", "quantities": [{"quantity": "the energy that passivation takes up, in eV, with atoms exchanged with their elements and the Fermi level at mid-gap in 4H-SiC", "methods_and_checks": ["Plane-wave PAW DFT, with waves that fade out about a cutoff of 510 eV and end at 561, the one k-point (¼, ¼, ¼) and 0.01 eV of Gaussian smearing. The meta-GGA r²SCAN and the screened hybrid HSE06 each relaxed all the atoms, at a fixed lattice. The learned potential PET-MAD proposed the forms. Each defect is in its lowest held charge, and a group such as OH is whole unless a note says otherwise. A layer's band edges are calculated apart, in the same functional on a k-mesh, and lined up by the potential at its inner atoms. They are the bulk material's, and lack a thin layer's confinement, though a monolayer's are those of the lone sheet. A crystal's have r²SCAN's shift from spin–orbit coupling, which nothing else has, and a glass's lie in the tails of its bands. Against 10 measured activation energies of H₂'s reaction with dangling bonds and of the H's loss, with zero-point terms, HSE06 was 0.35 eV off on average (16% of their size). That missed our marks, but beat predicting no change between like cases. The others' mean misses were: HISS 0.36 eV (17%), r²SCAN 0.39 eV (18%). At the Si and Ge of a channel, its barriers counted from H₂ in the gas were on average 0.33 eV too low (21%), and its energies to free an H atom 0.48 eV too high (18%). Some of the measured barriers count from H₂ dissolved in the oxide, which could move that first error by 0.1 eV (6%) either way. Those are all in Si, SiGe, SiC or SiO₂, and no other material's, passivant's or step's energy was checked. r²SCAN's anharmonic X–H stretches were on average 2.6% from 12 measured ones, some of them on free surfaces. That failed our check, as it did no better between like cases than predicting no change. Against 10 measured levels of dangling bonds at Si and SiC under SiO₂, HSE06 was 0.58 eV off on average (28% of the gap). That failed our check, as it did no better between like cases than predicting no change. On Si its +1/0 levels were on average 0.31 eV too low (28%), and its 0/−1 levels 0.13 eV too high (12%). On SiC those of a C adatom over a second-layer C, which may not be the measured centre, were 2.01 eV too high (62%). On the hollow site, which was tried afterwards, its +1/0 level was 0.43 eV too low (13%), and its 0/−1 level 0.92 eV too high (28%). Against 46 measured levels of main-group defects in bulk crystals, placed in the middle of such stacks' channels, HSE06 gave a value for 43, and was 0.13 eV off on average (7% of the gap). That missed our marks, but beat predicting no change between like cases. Against 24 measured levels of transition metals placed likewise, HSE06 was 0.18 eV off on average (13% of the gap). That passed our check. Against 9 measured levels in insulators, which are less surely assigned, HSE06 gave a value for 7, and was 0.54 eV off on average (8% of the insulator's calculated gap), mostly too low. That missed our marks, but beat predicting no change between like cases. Against 36 measured valence offsets at insulators, HSE06 was 0.73 eV off on average (36% of their size), mostly too low. That missed our marks, but beat predicting no change between like cases. HSE06's isotropic hyperfine couplings were a median of 22% from 9 measured ones. That missed our marks, but beat predicting no change between like cases."], "members": [{"member": "As in place of the Si", "HSE06": 0.03, "HISS": 0.05, "r²SCAN": 0.1}, {"member": "B in place of the Si", "HSE06": -0.41, "HISS": -0.27, "r²SCAN": -0.34}, {"member": "Br", "note": "The stack was built round an H atom at this site, so a larger passivant may have less room than one that was there as the insulator grew.", "HSE06": -2.07, "HISS": -2.25, "r²SCAN": -2.27}, {"member": "Cl", "note": "The stack was built round an H atom at this site, so a larger passivant may have less room than one that was there as the insulator grew.", "HSE06": -2.84, "HISS": -3.02, "r²SCAN": -3.04}, {"member": "F", "note": "The stack was built round an H atom at this site, so a larger passivant may have less room than one that was there as the insulator grew.", "HSE06": -5.62, "HISS": -5.89, "r²SCAN": -5.73}, {"member": "H", "HSE06": -1.59, "HISS": -1.67, "r²SCAN": -1.55}, {"member": "N in place of the Si", "HSE06": 3.22, "HISS": 3.54, "r²SCAN": 3.25}, {"member": "NH₂", "note": "The stack was built round an H atom at this site, so a larger passivant may have less room than one that was there as the insulator grew. In HSE06 the passivant isn't only a cap, as it also bonds to other atoms: in charge +2 and +1, C161. Such a charge's energies aren't those of one bond. With the passivant: In HSE06's charge +2 and +1 the defect's rebonding has left Si146 short of a bond, about 3 Å away and 3.4 Å into the 4H-SiC from interface 1, the Si face, (0001), of 4H-SiC under nitrided SiO₂. In charge +1 an unpaired electron is centred there. A carrier on such an atom counts as staying at the defect, but the place given and the model of the images don't follow it there. ", "HSE06": -2.95, "HISS": -3.21, "r²SCAN": -3.04}, {"member": "O", "note": "At mid-gap HSE06 has the charge 0 when bare, and −1 with the passivant. The stack was built round an H atom at this site, so a larger passivant may have less room than one that was there as the insulator grew. In HSE06 the passivant isn't only a cap, as it also bonds to other atoms: in charge +1, N186; in charge −1, Si210. Such a charge's energies aren't those of one bond. With the passivant: In r²SCAN charge +1 lies 0.51 eV lower, by its relaxation alone, once the defect has moved to a site nearby, which isn't counted here.", "HSE06": -3.89, "HISS": -3.97, "r²SCAN": -4.22}, {"member": "OH", "note": "The stack was built round an H atom at this site, so a larger passivant may have less room than one that was there as the insulator grew.", "HSE06": -4.94, "HISS": -5.21, "r²SCAN": -5.02}, {"member": "P in place of the Si", "HSE06": -0.26, "HISS": -0.2, "r²SCAN": -0.17}, {"member": "S", "note": "The stack was built round an H atom at this site, so a larger passivant may have less room than one that was there as the insulator grew. In HSE06 the passivant isn't only a cap, as it also bonds to other atoms: in charge +1, N186. Such a charge's energies aren't those of one bond.", "HSE06": -0.34, "HISS": -0.52, "r²SCAN": -0.58}, {"member": "SH", "note": "The stack was built round an H atom at this site, so a larger passivant may have less room than one that was there as the insulator grew.", "HSE06": -1.79, "HISS": -2.0, "r²SCAN": -1.86}, {"member": "Sb in place of the Si", "HSE06": 0.46, "HISS": 0.48, "r²SCAN": 0.48}], "agreement": {"margin": 0.05, "all methods": {"on_each_member's_sign": {"agree": 13, "disagree": 0, "too_close_to_tell": 1}, "on_each_pair's_order": {"agree": 89, "disagree": 1, "too_close_to_tell": 1}}, "HISS against HSE06": {"on_each_member's_sign": {"agree": 13, "disagree": 0, "too_close_to_tell": 1}, "on_each_pair's_order": {"agree": 90, "disagree": 1}, "mean_difference": -0.0821, "mean_absolute_difference_as_percent_of_the_mean_size": 7.5, "mean_absolute_difference_in_changes_between_members_as_percent_of_their_mean_size": 7.3}, "r²SCAN against HSE06": {"on_each_member's_sign": {"agree": 13, "disagree": 0, "too_close_to_tell": 1}, "on_each_pair's_order": {"agree": 89, "disagree": 1, "too_close_to_tell": 1}, "mean_difference": -0.0714, "mean_absolute_difference_as_percent_of_the_mean_size": 5.4, "mean_absolute_difference_in_changes_between_members_as_percent_of_their_mean_size": 5.7}}}, {"quantity": "the level +2/+1 with the passivant, in eV over the valence edge of 4H-SiC", "methods_and_checks": ["Plane-wave PAW DFT, with waves that fade out about a cutoff of 510 eV and end at 561, the one k-point (¼, ¼, ¼) and 0.01 eV of Gaussian smearing. The meta-GGA r²SCAN and the screened hybrid HSE06 each relaxed all the atoms, at a fixed lattice. The learned potential PET-MAD proposed the forms. Each defect is in its lowest held charge, and a group such as OH is whole unless a note says otherwise. A layer's band edges are calculated apart, in the same functional on a k-mesh, and lined up by the potential at its inner atoms. They are the bulk material's, and lack a thin layer's confinement, though a monolayer's are those of the lone sheet. A crystal's have r²SCAN's shift from spin–orbit coupling, which nothing else has, and a glass's lie in the tails of its bands. Against 10 measured activation energies of H₂'s reaction with dangling bonds and of the H's loss, with zero-point terms, HSE06 was 0.35 eV off on average (16% of their size). That missed our marks, but beat predicting no change between like cases. The others' mean misses were: HISS 0.36 eV (17%), r²SCAN 0.39 eV (18%). At the Si and Ge of a channel, its barriers counted from H₂ in the gas were on average 0.33 eV too low (21%), and its energies to free an H atom 0.48 eV too high (18%). Some of the measured barriers count from H₂ dissolved in the oxide, which could move that first error by 0.1 eV (6%) either way. Those are all in Si, SiGe, SiC or SiO₂, and no other material's, passivant's or step's energy was checked. r²SCAN's anharmonic X–H stretches were on average 2.6% from 12 measured ones, some of them on free surfaces. That failed our check, as it did no better between like cases than predicting no change. Against 10 measured levels of dangling bonds at Si and SiC under SiO₂, HSE06 was 0.58 eV off on average (28% of the gap). That failed our check, as it did no better between like cases than predicting no change. On Si its +1/0 levels were on average 0.31 eV too low (28%), and its 0/−1 levels 0.13 eV too high (12%). On SiC those of a C adatom over a second-layer C, which may not be the measured centre, were 2.01 eV too high (62%). On the hollow site, which was tried afterwards, its +1/0 level was 0.43 eV too low (13%), and its 0/−1 level 0.92 eV too high (28%). Against 46 measured levels of main-group defects in bulk crystals, placed in the middle of such stacks' channels, HSE06 gave a value for 43, and was 0.13 eV off on average (7% of the gap). That missed our marks, but beat predicting no change between like cases. Against 24 measured levels of transition metals placed likewise, HSE06 was 0.18 eV off on average (13% of the gap). That passed our check. Against 9 measured levels in insulators, which are less surely assigned, HSE06 gave a value for 7, and was 0.54 eV off on average (8% of the insulator's calculated gap), mostly too low. That missed our marks, but beat predicting no change between like cases. Against 36 measured valence offsets at insulators, HSE06 was 0.73 eV off on average (36% of their size), mostly too low. That missed our marks, but beat predicting no change between like cases. HSE06's isotropic hyperfine couplings were a median of 22% from 9 measured ones. That missed our marks, but beat predicting no change between like cases."], "members": [{"member": "As in place of the Si", "HSE06": -0.5, "HISS": -0.37, "TASK": -0.8}, {"member": "N in place of the Si", "HSE06": -0.27, "HISS": -0.28, "TASK": -0.46, "r²SCAN": -0.39}, {"member": "NH₂", "note": "In HSE06 these two charges are never the lowest together. The stack was built round an H atom at this site, so a larger passivant may have less room than one that was there as the insulator grew. In HSE06 the passivant isn't only a cap, as it also bonds to other atoms: in charge +2 and +1, C161. Such a charge's energies aren't those of one bond. With the passivant: In HSE06's charge +2 and +1 the defect's rebonding has left Si146 short of a bond, about 3 Å away and 3.4 Å into the 4H-SiC from interface 1, the Si face, (0001), of 4H-SiC under nitrided SiO₂. In charge +1 an unpaired electron is centred there. A carrier on such an atom counts as staying at the defect, but the place given and the model of the images don't follow it there. ", "HSE06": 1.64, "HISS": 2.0, "TASK": 1.35}, {"member": "P in place of the Si", "HSE06": -0.12, "HISS": 0.01, "TASK": -0.4, "r²SCAN": -0.44}, {"member": "Sb in place of the Si", "HSE06": -0.7, "HISS": -0.64, "TASK": -0.78}], "agreement": {"margin": 0.05, "HISS against HSE06": {"on_each_member's_sign": {"agree": 4, "disagree": 0, "too_close_to_tell": 1}, "on_each_pair's_order": {"agree": 10, "disagree": 0}, "mean_difference": 0.134, "mean_absolute_difference_as_percent_of_the_mean_size": 21.4, "mean_absolute_difference_in_changes_between_members_as_percent_of_their_mean_size": 16.0}, "TASK against HSE06": {"on_each_member's_sign": {"agree": 5, "disagree": 0}, "on_each_pair's_order": {"agree": 9, "disagree": 0, "too_close_to_tell": 1}, "mean_difference": -0.228, "mean_absolute_difference_as_percent_of_the_mean_size": 35.3, "mean_absolute_difference_in_changes_between_members_as_percent_of_their_mean_size": 10.7}, "r²SCAN against HSE06": {"on_each_member's_sign": {"agree": 2, "disagree": 0}, "on_each_pair's_order": {"agree": 0, "disagree": 0, "too_close_to_tell": 1}, "mean_difference": -0.22, "mean_absolute_difference_as_percent_of_the_mean_size": 112.8, "mean_absolute_difference_in_changes_between_members_as_percent_of_their_mean_size": 133.3}}}, {"quantity": "the level +1/0 with the passivant, in eV over the valence edge of 4H-SiC", "methods_and_checks": ["Plane-wave PAW DFT, with waves that fade out about a cutoff of 510 eV and end at 561, the one k-point (¼, ¼, ¼) and 0.01 eV of Gaussian smearing. The meta-GGA r²SCAN and the screened hybrid HSE06 each relaxed all the atoms, at a fixed lattice. The learned potential PET-MAD proposed the forms. Each defect is in its lowest held charge, and a group such as OH is whole unless a note says otherwise. A layer's band edges are calculated apart, in the same functional on a k-mesh, and lined up by the potential at its inner atoms. They are the bulk material's, and lack a thin layer's confinement, though a monolayer's are those of the lone sheet. A crystal's have r²SCAN's shift from spin–orbit coupling, which nothing else has, and a glass's lie in the tails of its bands. Against 10 measured activation energies of H₂'s reaction with dangling bonds and of the H's loss, with zero-point terms, HSE06 was 0.35 eV off on average (16% of their size). That missed our marks, but beat predicting no change between like cases. The others' mean misses were: HISS 0.36 eV (17%), r²SCAN 0.39 eV (18%). At the Si and Ge of a channel, its barriers counted from H₂ in the gas were on average 0.33 eV too low (21%), and its energies to free an H atom 0.48 eV too high (18%). Some of the measured barriers count from H₂ dissolved in the oxide, which could move that first error by 0.1 eV (6%) either way. Those are all in Si, SiGe, SiC or SiO₂, and no other material's, passivant's or step's energy was checked. r²SCAN's anharmonic X–H stretches were on average 2.6% from 12 measured ones, some of them on free surfaces. That failed our check, as it did no better between like cases than predicting no change. Against 10 measured levels of dangling bonds at Si and SiC under SiO₂, HSE06 was 0.58 eV off on average (28% of the gap). That failed our check, as it did no better between like cases than predicting no change. On Si its +1/0 levels were on average 0.31 eV too low (28%), and its 0/−1 levels 0.13 eV too high (12%). On SiC those of a C adatom over a second-layer C, which may not be the measured centre, were 2.01 eV too high (62%). On the hollow site, which was tried afterwards, its +1/0 level was 0.43 eV too low (13%), and its 0/−1 level 0.92 eV too high (28%). Against 46 measured levels of main-group defects in bulk crystals, placed in the middle of such stacks' channels, HSE06 gave a value for 43, and was 0.13 eV off on average (7% of the gap). That missed our marks, but beat predicting no change between like cases. Against 24 measured levels of transition metals placed likewise, HSE06 was 0.18 eV off on average (13% of the gap). That passed our check. Against 9 measured levels in insulators, which are less surely assigned, HSE06 gave a value for 7, and was 0.54 eV off on average (8% of the insulator's calculated gap), mostly too low. That missed our marks, but beat predicting no change between like cases. Against 36 measured valence offsets at insulators, HSE06 was 0.73 eV off on average (36% of their size), mostly too low. That missed our marks, but beat predicting no change between like cases. HSE06's isotropic hyperfine couplings were a median of 22% from 9 measured ones. That missed our marks, but beat predicting no change between like cases."], "members": [{"member": "As in place of the Si", "HSE06": 0.19, "HISS": 0.49, "TASK": -0.26, "r²SCAN": -0.17}, {"member": "N in place of the Si", "HSE06": 0.86, "HISS": 1.11, "TASK": 0.51, "r²SCAN": 0.54}, {"member": "NH₂", "note": "In HSE06 these two charges are never the lowest together. The stack was built round an H atom at this site, so a larger passivant may have less room than one that was there as the insulator grew. In HSE06 the passivant isn't only a cap, as it also bonds to other atoms: in charge +2 and +1, C161. Such a charge's energies aren't those of one bond. With the passivant: In HSE06's charge +2 and +1 the defect's rebonding has left Si146 short of a bond, about 3 Å away and 3.4 Å into the 4H-SiC from interface 1, the Si face, (0001), of 4H-SiC under nitrided SiO₂. In charge +1 an unpaired electron is centred there. A carrier on such an atom counts as staying at the defect, but the place given and the model of the images don't follow it there. ", "HSE06": -2.52, "HISS": -2.38, "TASK": -3.64}, {"member": "O", "note": "In HSE06 these two charges are never the lowest together. The stack was built round an H atom at this site, so a larger passivant may have less room than one that was there as the insulator grew. In HSE06 the passivant isn't only a cap, as it also bonds to other atoms: in charge +1, N186; in charge −1, Si210. Such a charge's energies aren't those of one bond. With the passivant: In r²SCAN charge +1 lies 0.51 eV lower, by its relaxation alone, once the defect has moved to a site nearby, which isn't counted here.", "HSE06": -0.07, "HISS": 0.11, "TASK": -1.25, "r²SCAN": -0.69}, {"member": "P in place of the Si", "HSE06": 0.7, "HISS": 1.03, "TASK": 0.35, "r²SCAN": 0.36}, {"member": "S", "note": "The stack was built round an H atom at this site, so a larger passivant may have less room than one that was there as the insulator grew. In HSE06 the passivant isn't only a cap, as it also bonds to other atoms: in charge +1, N186. Such a charge's energies aren't those of one bond.", "HSE06": 0.67, "HISS": 0.84, "TASK": -0.14, "r²SCAN": 0.09}, {"member": "Sb in place of the Si", "HSE06": 0.02, "HISS": 0.29, "TASK": -0.47, "r²SCAN": -0.3}], "agreement": {"margin": 0.05, "HISS against HSE06": {"on_each_member's_sign": {"agree": 5, "disagree": 1, "too_close_to_tell": 1}, "on_each_pair's_order": {"agree": 20, "disagree": 0, "too_close_to_tell": 1}, "mean_difference": 0.234, "mean_absolute_difference_as_percent_of_the_mean_size": 32.6, "mean_absolute_difference_in_changes_between_members_as_percent_of_their_mean_size": 7.5}, "TASK against HSE06": {"on_each_member's_sign": {"agree": 4, "disagree": 2, "too_close_to_tell": 1}, "on_each_pair's_order": {"agree": 20, "disagree": 0, "too_close_to_tell": 1}, "mean_difference": -0.679, "mean_absolute_difference_as_percent_of_the_mean_size": 94.4, "mean_absolute_difference_in_changes_between_members_as_percent_of_their_mean_size": 35.6}, "r²SCAN against HSE06": {"on_each_member's_sign": {"agree": 4, "disagree": 1, "too_close_to_tell": 1}, "on_each_pair's_order": {"agree": 14, "disagree": 0, "too_close_to_tell": 1}, "mean_difference": -0.423, "mean_absolute_difference_as_percent_of_the_mean_size": 101.2, "mean_absolute_difference_in_changes_between_members_as_percent_of_their_mean_size": 32.1}}}, {"quantity": "the level 0/−1 with the passivant, in eV over the valence edge of 4H-SiC", "methods_and_checks": ["Plane-wave PAW DFT, with waves that fade out about a cutoff of 510 eV and end at 561, the one k-point (¼, ¼, ¼) and 0.01 eV of Gaussian smearing. The meta-GGA r²SCAN and the screened hybrid HSE06 each relaxed all the atoms, at a fixed lattice. The learned potential PET-MAD proposed the forms. Each defect is in its lowest held charge, and a group such as OH is whole unless a note says otherwise. A layer's band edges are calculated apart, in the same functional on a k-mesh, and lined up by the potential at its inner atoms. They are the bulk material's, and lack a thin layer's confinement, though a monolayer's are those of the lone sheet. A crystal's have r²SCAN's shift from spin–orbit coupling, which nothing else has, and a glass's lie in the tails of its bands. Against 10 measured activation energies of H₂'s reaction with dangling bonds and of the H's loss, with zero-point terms, HSE06 was 0.35 eV off on average (16% of their size). That missed our marks, but beat predicting no change between like cases. The others' mean misses were: HISS 0.36 eV (17%), r²SCAN 0.39 eV (18%). At the Si and Ge of a channel, its barriers counted from H₂ in the gas were on average 0.33 eV too low (21%), and its energies to free an H atom 0.48 eV too high (18%). Some of the measured barriers count from H₂ dissolved in the oxide, which could move that first error by 0.1 eV (6%) either way. Those are all in Si, SiGe, SiC or SiO₂, and no other material's, passivant's or step's energy was checked. r²SCAN's anharmonic X–H stretches were on average 2.6% from 12 measured ones, some of them on free surfaces. That failed our check, as it did no better between like cases than predicting no change. Against 10 measured levels of dangling bonds at Si and SiC under SiO₂, HSE06 was 0.58 eV off on average (28% of the gap). That failed our check, as it did no better between like cases than predicting no change. On Si its +1/0 levels were on average 0.31 eV too low (28%), and its 0/−1 levels 0.13 eV too high (12%). On SiC those of a C adatom over a second-layer C, which may not be the measured centre, were 2.01 eV too high (62%). On the hollow site, which was tried afterwards, its +1/0 level was 0.43 eV too low (13%), and its 0/−1 level 0.92 eV too high (28%). Against 46 measured levels of main-group defects in bulk crystals, placed in the middle of such stacks' channels, HSE06 gave a value for 43, and was 0.13 eV off on average (7% of the gap). That missed our marks, but beat predicting no change between like cases. Against 24 measured levels of transition metals placed likewise, HSE06 was 0.18 eV off on average (13% of the gap). That passed our check. Against 9 measured levels in insulators, which are less surely assigned, HSE06 gave a value for 7, and was 0.54 eV off on average (8% of the insulator's calculated gap), mostly too low. That missed our marks, but beat predicting no change between like cases. Against 36 measured valence offsets at insulators, HSE06 was 0.73 eV off on average (36% of their size), mostly too low. That missed our marks, but beat predicting no change between like cases. HSE06's isotropic hyperfine couplings were a median of 22% from 9 measured ones. That missed our marks, but beat predicting no change between like cases."], "members": [{"member": "B in place of the Si", "HSE06": 3.25, "HISS": 3.71, "TASK": 3.05, "r²SCAN": 2.78}, {"member": "N in place of the Si", "HSE06": 3.17, "HISS": 3.5, "TASK": 2.55, "r²SCAN": 2.55}, {"member": "O", "note": "In HSE06 these two charges are never the lowest together. The stack was built round an H atom at this site, so a larger passivant may have less room than one that was there as the insulator grew. In HSE06 the passivant isn't only a cap, as it also bonds to other atoms: in charge +1, N186; in charge −1, Si210. Such a charge's energies aren't those of one bond. With the passivant: In r²SCAN charge +1 lies 0.51 eV lower, by its relaxation alone, once the defect has moved to a site nearby, which isn't counted here.", "HSE06": -0.3, "HISS": 0.07, "TASK": -0.89, "r²SCAN": -0.66}, {"member": "S", "note": "The stack was built round an H atom at this site, so a larger passivant may have less room than one that was there as the insulator grew. In HSE06 the passivant isn't only a cap, as it also bonds to other atoms: in charge +1, N186. Such a charge's energies aren't those of one bond.", "HSE06": 1.63, "HISS": 2.02, "TASK": 1.05, "r²SCAN": 1.2}], "agreement": {"margin": 0.05, "HISS against HSE06": {"on_each_member's_sign": {"agree": 3, "disagree": 1}, "on_each_pair's_order": {"agree": 6, "disagree": 0}, "mean_difference": 0.388, "mean_absolute_difference_as_percent_of_the_mean_size": 18.6, "mean_absolute_difference_in_changes_between_members_as_percent_of_their_mean_size": 3.4}, "TASK against HSE06": {"on_each_member's_sign": {"agree": 4, "disagree": 0}, "on_each_pair's_order": {"agree": 6, "disagree": 0}, "mean_difference": -0.498, "mean_absolute_difference_as_percent_of_the_mean_size": 23.8, "mean_absolute_difference_in_changes_between_members_as_percent_of_their_mean_size": 10.4}, "r²SCAN against HSE06": {"on_each_member's_sign": {"agree": 4, "disagree": 0}, "on_each_pair's_order": {"agree": 6, "disagree": 0}, "mean_difference": -0.47, "mean_absolute_difference_as_percent_of_the_mean_size": 22.5, "mean_absolute_difference_in_changes_between_members_as_percent_of_their_mean_size": 6.7}}}, {"quantity": "the level −1/−2 with the passivant, in eV over the valence edge of 4H-SiC", "methods_and_checks": ["Plane-wave PAW DFT, with waves that fade out about a cutoff of 510 eV and end at 561, the one k-point (¼, ¼, ¼) and 0.01 eV of Gaussian smearing. The meta-GGA r²SCAN and the screened hybrid HSE06 each relaxed all the atoms, at a fixed lattice. The learned potential PET-MAD proposed the forms. Each defect is in its lowest held charge, and a group such as OH is whole unless a note says otherwise. A layer's band edges are calculated apart, in the same functional on a k-mesh, and lined up by the potential at its inner atoms. They are the bulk material's, and lack a thin layer's confinement, though a monolayer's are those of the lone sheet. A crystal's have r²SCAN's shift from spin–orbit coupling, which nothing else has, and a glass's lie in the tails of its bands. Against 10 measured activation energies of H₂'s reaction with dangling bonds and of the H's loss, with zero-point terms, HSE06 was 0.35 eV off on average (16% of their size). That missed our marks, but beat predicting no change between like cases. The others' mean misses were: HISS 0.36 eV (17%), r²SCAN 0.39 eV (18%). At the Si and Ge of a channel, its barriers counted from H₂ in the gas were on average 0.33 eV too low (21%), and its energies to free an H atom 0.48 eV too high (18%). Some of the measured barriers count from H₂ dissolved in the oxide, which could move that first error by 0.1 eV (6%) either way. Those are all in Si, SiGe, SiC or SiO₂, and no other material's, passivant's or step's energy was checked. r²SCAN's anharmonic X–H stretches were on average 2.6% from 12 measured ones, some of them on free surfaces. That failed our check, as it did no better between like cases than predicting no change. Against 10 measured levels of dangling bonds at Si and SiC under SiO₂, HSE06 was 0.58 eV off on average (28% of the gap). That failed our check, as it did no better between like cases than predicting no change. On Si its +1/0 levels were on average 0.31 eV too low (28%), and its 0/−1 levels 0.13 eV too high (12%). On SiC those of a C adatom over a second-layer C, which may not be the measured centre, were 2.01 eV too high (62%). On the hollow site, which was tried afterwards, its +1/0 level was 0.43 eV too low (13%), and its 0/−1 level 0.92 eV too high (28%). Against 46 measured levels of main-group defects in bulk crystals, placed in the middle of such stacks' channels, HSE06 gave a value for 43, and was 0.13 eV off on average (7% of the gap). That missed our marks, but beat predicting no change between like cases. Against 24 measured levels of transition metals placed likewise, HSE06 was 0.18 eV off on average (13% of the gap). That passed our check. Against 9 measured levels in insulators, which are less surely assigned, HSE06 gave a value for 7, and was 0.54 eV off on average (8% of the insulator's calculated gap), mostly too low. That missed our marks, but beat predicting no change between like cases. Against 36 measured valence offsets at insulators, HSE06 was 0.73 eV off on average (36% of their size), mostly too low. That missed our marks, but beat predicting no change between like cases. HSE06's isotropic hyperfine couplings were a median of 22% from 9 measured ones. That missed our marks, but beat predicting no change between like cases."], "members": [{"member": "B in place of the Si", "HSE06": 3.83, "HISS": 4.35, "TASK": 3.5, "r²SCAN": 3.36}, {"member": "N in place of the Si", "HSE06": 3.33, "HISS": 3.81, "TASK": 2.95, "r²SCAN": 2.93}], "agreement": {"margin": 0.05, "HISS against HSE06": {"on_each_member's_sign": {"agree": 2, "disagree": 0}, "on_each_pair's_order": {"agree": 1, "disagree": 0}, "mean_difference": 0.5, "mean_absolute_difference_as_percent_of_the_mean_size": 14.0, "mean_absolute_difference_in_changes_between_members_as_percent_of_their_mean_size": 8.0}, "TASK against HSE06": {"on_each_member's_sign": {"agree": 2, "disagree": 0}, "on_each_pair's_order": {"agree": 1, "disagree": 0}, "mean_difference": -0.355, "mean_absolute_difference_as_percent_of_the_mean_size": 9.9, "mean_absolute_difference_in_changes_between_members_as_percent_of_their_mean_size": 10.0}, "r²SCAN against HSE06": {"on_each_member's_sign": {"agree": 2, "disagree": 0}, "on_each_pair's_order": {"agree": 1, "disagree": 0}, "mean_difference": -0.435, "mean_absolute_difference_as_percent_of_the_mean_size": 12.2, "mean_absolute_difference_in_changes_between_members_as_percent_of_their_mean_size": 14.0}}}, {"quantity": "the binding energy against the free atoms or radicals, in eV, with the Fermi level at mid-gap in 4H-SiC", "methods_and_checks": ["Plane-wave PAW DFT, with waves that fade out about a cutoff of 510 eV and end at 561, the one k-point (¼, ¼, ¼) and 0.01 eV of Gaussian smearing. The meta-GGA r²SCAN and the screened hybrid HSE06 each relaxed all the atoms, at a fixed lattice. The learned potential PET-MAD proposed the forms. Each defect is in its lowest held charge, and a group such as OH is whole unless a note says otherwise. A layer's band edges are calculated apart, in the same functional on a k-mesh, and lined up by the potential at its inner atoms. They are the bulk material's, and lack a thin layer's confinement, though a monolayer's are those of the lone sheet. A crystal's have r²SCAN's shift from spin–orbit coupling, which nothing else has, and a glass's lie in the tails of its bands. Against 10 measured activation energies of H₂'s reaction with dangling bonds and of the H's loss, with zero-point terms, HSE06 was 0.35 eV off on average (16% of their size). That missed our marks, but beat predicting no change between like cases. The others' mean misses were: HISS 0.36 eV (17%), r²SCAN 0.39 eV (18%). At the Si and Ge of a channel, its barriers counted from H₂ in the gas were on average 0.33 eV too low (21%), and its energies to free an H atom 0.48 eV too high (18%). Some of the measured barriers count from H₂ dissolved in the oxide, which could move that first error by 0.1 eV (6%) either way. Those are all in Si, SiGe, SiC or SiO₂, and no other material's, passivant's or step's energy was checked. r²SCAN's anharmonic X–H stretches were on average 2.6% from 12 measured ones, some of them on free surfaces. That failed our check, as it did no better between like cases than predicting no change. Against 10 measured levels of dangling bonds at Si and SiC under SiO₂, HSE06 was 0.58 eV off on average (28% of the gap). That failed our check, as it did no better between like cases than predicting no change. On Si its +1/0 levels were on average 0.31 eV too low (28%), and its 0/−1 levels 0.13 eV too high (12%). On SiC those of a C adatom over a second-layer C, which may not be the measured centre, were 2.01 eV too high (62%). On the hollow site, which was tried afterwards, its +1/0 level was 0.43 eV too low (13%), and its 0/−1 level 0.92 eV too high (28%). Against 46 measured levels of main-group defects in bulk crystals, placed in the middle of such stacks' channels, HSE06 gave a value for 43, and was 0.13 eV off on average (7% of the gap). That missed our marks, but beat predicting no change between like cases. Against 24 measured levels of transition metals placed likewise, HSE06 was 0.18 eV off on average (13% of the gap). That passed our check. Against 9 measured levels in insulators, which are less surely assigned, HSE06 gave a value for 7, and was 0.54 eV off on average (8% of the insulator's calculated gap), mostly too low. That missed our marks, but beat predicting no change between like cases. Against 36 measured valence offsets at insulators, HSE06 was 0.73 eV off on average (36% of their size), mostly too low. That missed our marks, but beat predicting no change between like cases. HSE06's isotropic hyperfine couplings were a median of 22% from 9 measured ones. That missed our marks, but beat predicting no change between like cases."], "members": [{"member": "Br", "note": "The stack was built round an H atom at this site, so a larger passivant may have less room than one that was there as the insulator grew.", "HSE06": 3.21, "HISS": 3.31, "r²SCAN": 3.42}, {"member": "Cl", "note": "The stack was built round an H atom at this site, so a larger passivant may have less room than one that was there as the insulator grew.", "HSE06": 4.14, "HISS": 4.23, "r²SCAN": 4.33}, {"member": "F", "note": "The stack was built round an H atom at this site, so a larger passivant may have less room than one that was there as the insulator grew.", "HSE06": 6.4, "HISS": 6.54, "r²SCAN": 6.59}, {"member": "H", "HSE06": 3.85, "HISS": 3.93, "r²SCAN": 3.89}, {"member": "NH₂", "note": "The stack was built round an H atom at this site, so a larger passivant may have less room than one that was there as the insulator grew. In HSE06 the passivant isn't only a cap, as it also bonds to other atoms: in charge +2 and +1, C161. Such a charge's energies aren't those of one bond. With the passivant: In HSE06's charge +2 and +1 the defect's rebonding has left Si146 short of a bond, about 3 Å away and 3.4 Å into the 4H-SiC from interface 1, the Si face, (0001), of 4H-SiC under nitrided SiO₂. In charge +1 an unpaired electron is centred there. A carrier on such an atom counts as staying at the defect, but the place given and the model of the images don't follow it there. ", "HSE06": 4.43, "HISS": 4.56, "r²SCAN": 4.52}, {"member": "O", "note": "At mid-gap HSE06 has the charge 0 when bare, and −1 with the passivant. The stack was built round an H atom at this site, so a larger passivant may have less room than one that was there as the insulator grew. In HSE06 the passivant isn't only a cap, as it also bonds to other atoms: in charge +1, N186; in charge −1, Si210. Such a charge's energies aren't those of one bond. With the passivant: In r²SCAN charge +1 lies 0.51 eV lower, by its relaxation alone, once the defect has moved to a site nearby, which isn't counted here.", "HSE06": 6.61, "HISS": 6.5, "r²SCAN": 7.04}, {"member": "OH", "note": "The stack was built round an H atom at this site, so a larger passivant may have less room than one that was there as the insulator grew.", "HSE06": 5.33, "HISS": 5.44, "r²SCAN": 5.47}, {"member": "S", "note": "The stack was built round an H atom at this site, so a larger passivant may have less room than one that was there as the insulator grew. In HSE06 the passivant isn't only a cap, as it also bonds to other atoms: in charge +1, N186. Such a charge's energies aren't those of one bond.", "HSE06": 3.18, "HISS": 3.21, "r²SCAN": 3.52}, {"member": "SH", "note": "The stack was built round an H atom at this site, so a larger passivant may have less room than one that was there as the insulator grew.", "HSE06": 3.14, "HISS": 3.23, "r²SCAN": 3.3}], "agreement": {"margin": 0.05, "all methods": {"on_each_member's_sign": {"agree": 9, "disagree": 0}, "on_each_pair's_order": {"agree": 33, "disagree": 1, "too_close_to_tell": 2}}, "HISS against HSE06": {"on_each_member's_sign": {"agree": 9, "disagree": 0}, "on_each_pair's_order": {"agree": 33, "disagree": 0, "too_close_to_tell": 3}, "mean_difference": 0.0733, "mean_absolute_difference_as_percent_of_the_mean_size": 2.2, "mean_absolute_difference_in_changes_between_members_as_percent_of_their_mean_size": 4.8}, "r²SCAN against HSE06": {"on_each_member's_sign": {"agree": 9, "disagree": 0}, "on_each_pair's_order": {"agree": 34, "disagree": 0, "too_close_to_tell": 2}, "mean_difference": 0.199, "mean_absolute_difference_as_percent_of_the_mean_size": 4.4, "mean_absolute_difference_in_changes_between_members_as_percent_of_their_mean_size": 8.7}}}]}